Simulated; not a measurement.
{"formula": "Y4Ir3Ag", "space_group": "R-3m", "property": "Mössbauer parameters", "of": {"nucleus": "193Ir"}, "method": {"name": "r²SCAN", "program": "dft", "known_error": "These runs use's own PAW data, which differ from the ground state's."}, "notes": ["Spin–orbit coupling is left out, which can move the gradients at and beside Ir. In our tests it moved some heavy elements' by next to nothing, and Bi's in Bi₂Se₃ by over half."], "values": {"sites": {"Ir1": {"isomer_shift_mm_per_s": 1.5, "quadrupole_splitting_mm_per_s": 0.27, "Vzz_1e21_V_per_m2": 1.74, "asymmetry": 0, "Vzz_axis": "along c (towards a neighbouring Y)"}, "Ir2": {"isomer_shift_mm_per_s": 1.75, "quadrupole_splitting_mm_per_s": -0.38, "Vzz_1e21_V_per_m2": -2.49, "asymmetry": 0, "Vzz_axis": "along c (towards a neighbouring Y)"}}, "mean_isomer_shift_mm_per_s": 1.67}, "structure": {"cell": {"a": 4.883, "c": 24.024}, "sites": [["Y", "6c", 0, 0, 0.1217], ["Y", "6c", 0, 0, 0.3724], ["Ir", "3a", 0, 0, 0], ["Ir", "6c", 0, 0, 0.249], ["Ag", "3b", 0, 0, 0.5]], "relaxed_in": "r²SCAN", "starting_structure": "a guess, made by putting other elements into another crystal's structure, and relaxing or resizing it with learned potentials"}, "ground_state": {"method": "r²SCAN", "program": "dft", "energy_above_hull_meV_per_atom": 0, "magnetic_order": "none"}, "notes_on_the_results": {"notes": ["The parameters are for atoms at rest. Velocities are for the γ ray of 73 keV. The splitting has the sign of eQVzz, for the ground level's tabulated quadrupole moment Q of +751 mb (Stone, IAEA, INDC(NDS)-0833, 2021). A site's number counts its element's sites in the structure's order.", "By Löwdin's projections in the DFT code, Ir1's d orbitals hold 8.16 electrons, and dxy + dx²−y² − (dxz + dyz)/2 − dz² is +0.02, with z along the axis of Vzz; Ir2's d orbitals hold 8.17 electrons, and dxy + dx²−y² − (dxz + dyz)/2 − dz² is −0.01, with z along the axis of Vzz. These counts move charge from anions to cations, so they compare only between sites with like neighbours, and to about 0.03 electron. A positive imbalance makes Vzz more positive, but uneven p orbitals, which aren't counted, often outweigh it.", "The isomer shift is against Ir metal, from the density at the nucleus by a straight line that is fitted to the measured shifts of 7 sites. So few sites make the known error itself unsure, and five of them are complex ions, which we calculated in salts of our own choice."]}, "run_times": {"this_property": ["r²SCAN single point with electric field gradients (8 atoms, 2,916 k-points): 2.0 min on 4 vCPUs (Intel Xeon).", "r²SCAN single point with electric field gradients on a coarser k-mesh as a check (8 atoms, 1,323 k-points): 27 s on 4 vCPUs (Intel Xeon).", "r²SCAN single point (8 atoms, 500 k-points): 14 s on 4 vCPUs (AMD EPYC).", "Together these used 11 vCPU-minutes."]}}